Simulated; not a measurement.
{"formula": "Y2Au4Ga3Ge", "space_group": "P-4m2", "property": "relaxed structure and formation energy", "method": {"name": "r²SCAN", "program": "our DFT code", "known_error": "On alloys and other crystals with few anions or none in our tests, it missed measured formation enthalpies by 0.05 eV per atom and volumes by 1.5% on average. Its competing phases and elements may have used any of our builds. Put on one zero, their energies agreed within 0.13 meV per atom in nine of ten, but about one magnetic run in fifty ended in another state."}, "notes": ["A learned potential took the relaxation's first steps, and DFT finished it. No distortion of lower symmetry was looked for, except any that an order of spins or orbitals brings, so the crystal may be unstable against one.", "The values with spin–orbit coupling rest on a further run, with no atom moved. All the others leave it out. In our tests on six compounds, our DFT code and VASP differed by 0.01 eV per atom on average in the coupling's effect on the formation energy.", "The hull is built from a list of measured and predicted phases of these elements, in the same method. Most of those were relaxed by a learned potential and then loosely by DFT, which in a few left the potential's cell as it was.", "In our tests the cohesive energies of 22 transition metals missed by 0.4 eV per atom on average, and a compound carries its elements' errors in proportion.", "The states at the Fermi level are averaged over about 0.1 eV.", "A label such as Au1 counts that element's sites, in the structure's order.", "The formation energy is relative to hcp Y (ferromagnetic in r²SCAN, unlike the real metal; the moments lower that metal by about 40 meV per Y atom), fcc Au, α-Ga and diamond Ge.", "Our list of phases has no other structure of this formula, so none was compared."], "values": {"formation_energy_eV_per_atom": -0.611, "energy_above_hull_meV_per_atom": 42, "cohesive_energy_eV_per_atom": 4.04, "band_gap_eV": 0.0, "states_at_fermi_level_per_eV_per_atom": 0.4, "unenhanced_sommerfeld_coefficient_mJ_per_K2_per_mol_of_atoms": 0.93, "density_g_per_cm3": 10.52, "volume_Å3_per_atom": 19.69, "magnetic_order": "none", "formation_energy_with_spin_orbit_eV_per_atom": -0.638, "band_gap_with_spin_orbit_eV": 0.0, "states_at_fermi_level_with_spin_orbit_per_eV_per_atom": 0.38, "dimensions_of_bonding": 3, "is_polar": false, "nearest_neighbours_Å": {"Au–Ga": 2.46, "Au–Ge": 2.62, "Y–Ga": 3.22}, "neighbours": {"Y": "6 Ga (4 at 3.22 and 2 at 3.53 Å), 8 Au (4 at 3.27 and 4 at 3.38 Å) and 2 Ge at 3.53 Å", "Au1 and Au2": "4 Ga at 2.58 Å, 4 Au at 3.01 Å and 4 Y at 3.38 Å [distorted cuboctahedron]", "Au3": "3 Ga (1 at 2.46 and 2 at 2.62 Å), 2 Ge at 2.62 Å and 4 Y at 3.27 Å", "Ga1": "4 Au at 2.62 Å, 4 Ge at 3.01 Å and 4 Y at 3.53 Å [distorted cuboctahedron]", "Ga2": "5 Au (1 at 2.46 and 4 at 2.58 Å) and 4 Y at 3.22 Å", "Ge": "4 Au at 2.62 Å, 4 Ga at 3.01 Å and 4 Y at 3.53 Å [distorted cuboctahedron]"}, "lowest_mixture_of_other_formulas": [{"formula": "YAu2Ga2", "space_group": "P4/nmm", "share_of_atoms": 0.5, "formation_energy_eV_per_atom": -0.667, "structure_is_from": "OQMD"}, {"formula": "YAuGe", "space_group": "P6_3mc", "share_of_atoms": 0.3, "formation_energy_eV_per_atom": -0.919, "structure_is_from": "the Materials Project"}, {"formula": "AuGa", "space_group": "Pnma", "share_of_atoms": 0.2, "formation_energy_eV_per_atom": -0.219, "structure_is_from": "the Materials Project"}], "energy_above_that_mixture_meV_per_atom": 42}, "structure": {"cell": {"a": 4.25, "c": 10.902}, "sites": [["Y", "2g", 0, 0.5, 0.2409], ["Au", "1a", 0, 0, 0], ["Au", "1b", 0.5, 0.5, 0], ["Au", "2g", 0, 0.5, 0.6398], ["Ga", "1c", 0.5, 0.5, 0.5], ["Ga", "2g", 0, 0.5, 0.8654], ["Ge", "1d", 0, 0, 0.5]], "relaxed_in": "r²SCAN", "before_relaxation": {"source": "a calculated one from the Alexandria database", "space_group": "P-4m2", "cell": {"a": 4.293, "c": 11.018}, "sites": [["Y", "2g", 0, 0.5, 0.2392], ["Au", "1a", 0, 0, 0], ["Au", "1b", 0.5, 0.5, 0], ["Au", "2g", 0, 0.5, 0.6408], ["Ga", "1c", 0.5, 0.5, 0.5], ["Ga", "2g", 0, 0.5, 0.8656], ["Ge", "1d", 0, 0, 0.5]]}}, "notes_on_the_results": {"notes": ["No lower state came from starting with parallel or opposed spins."]}, "run_times": {"relaxation_and_ground_state": ["The learned potential PET-MAD, first guess at the structure, which DFT may not use (10 atoms): 23 s on 4 vCPUs (AMD EPYC).", "Our DFT code, r²SCAN single point, 8 runs (10 atoms): from 14 s (192 k-points, light settings) to 33 s (192 k-points, spin-polarised, light settings) on 4 vCPUs (AMD EPYC), summing to 2.8 min.", "Our DFT code, r²SCAN single point, 4 runs (20 atoms, spin-polarised, light settings): from 18 s (98 k-points) to 32 s (96 k-points) on 16 vCPUs (AMD EPYC), summing to 94 s.", "Our DFT code, r²SCAN relaxation (10 atoms, 196 k-points, 5 steps): 25 s on 4 vCPUs (AMD EPYC).", "Our DFT code, r²SCAN relaxation (10 atoms, 432 k-points, 7 steps): 19 s on 16 vCPUs (AMD EPYC).", "Our DFT code, r²SCAN single point with band energies (10 atoms, 256 k-points, bands at 130 k-points): 15 s on 16 vCPUs (AMD EPYC).", "Our DFT code, r²SCAN single point with density of states (10 atoms, 147 k-points, 1,176-point k-mesh for the density of states): 11 s on 16 vCPUs (AMD EPYC).", "Our DFT code, r²SCAN+SOC single point with density of states (10 atoms, 147 k-points, 1,176-point k-mesh for the density of states): 49 s on 16 vCPUs (AMD EPYC).", "Together these used 65 vCPU-minutes."]}}